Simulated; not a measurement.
{"formula": "K2Te3", "space_group": "Pnma", "property": "point defect", "of": {"defect": "F on Te's site", "site": ["Te", "4c", 0.2392, 0.25, 0.7915]}, "method": {"name": "DD-RSH-CAM supercell at one k-point, with the atoms held where r²SCAN+rVV10 left them after a search in PBEsol, and corrected for its size", "program": "VASP 6.6.1, with our DFT code for the band gap and the permittivities, and pydefect 0.10.1 for the correction", "known_error": "Seventeen donors' levels were 0.19 eV from measured ones on average, but the six deeper than 0.1 eV were 0.4 off and the worst 1.7."}, "notes": ["Charges from +1 to −3 were calculated, in a supercell of 60 atoms whose images lie 10.1 Å apart. There, at one mean-value k-point, away from Γ, VASP relaxed 21 defect structures with PBEsol, and then, with r²SCAN+rVV10, the best at each charge that the defect held. A relaxation stops, often at its first step in the second functional, once it is predicted to gain under 4 meV more in the first or 8 meV in the second, and that gain is counted. One that runs out of steps may have up to 50 meV left. The size correction (after Kumagai and Oba) uses a static permittivity of 5 to 20 by axis. Of three sites it is on the one that is lowest at a charge of +1, by 0.00 and 0.55 eV in PBEsol. Its other charges were started only there, and on another site its levels may differ.", "VASP then ran DD-RSH-CAM on six of the defect's structures and on the perfect cell, with the atoms held. Those are the states that were stable in r²SCAN or might become so, and the hybrid hasn't tested any other charge. The valence-band top is the perfect cell's highest level, moved by r²SCAN's step from its k-point to the true top, and the gap of 1.4 eV is DD-RSH-CAM's by our DFT code. These values leave out spin–orbit coupling, which narrows the ground state's gap by 0.02 eV. DD-RSH-CAM's share of exact exchange falls from 100% at short range to 12% at long range, which is the inverse of the crystal's electronic permittivity, and is half way between at 0.4 Å.", "The exact exchange is cut off at 8.1 Å, the radius of a sphere of the supercell's volume, but the nearest images lie only 10.1 Å apart. A bond's or an ion's electrons spread over an Å or two, so they partly exchange with their own copies, which lowers the valence band, and can put a level in DD-RSH-CAM too high in the gap by perhaps 0.2 eV.", "The remaining notes are on the crystal's structure and ground state.", "Without spin–orbit coupling, a narrow gap in r²SCAN+rVV10 of a compound of Sb, Te, Hg or Tl can be too wide as well as too narrow."], "caution": "Some of these results are doubtful; see the notes after them.", "values": {"stable_charges": null, "transition_levels": null}, "structure": {"cell": {"a": 15.983, "b": 10.077, "c": 4.569}, "sites": [["K", "8d", 0.1232, 0.0296, 0.2199], ["Te", "4c", 0.0169, 0.25, 0.696], ["Te", "4c", 0.2392, 0.25, 0.7915], ["Te", "4c", 0.3767, 0.25, 0.1882]], "relaxed_in": "r²SCAN+rVV10", "starting_structure": "a measured one from the Crystallography Open Database"}, "ground_state": {"method": "r²SCAN+rVV10", "program": "our DFT code", "energy_above_hull_meV_per_atom": 0, "magnetic_order": "none"}, "notes_on_the_results": {"notes": ["Its levels in DD-RSH-CAM aren't settled, since the exact exchange reaches too far for a supercell of this shape.", "Counting from the valence-band top, the study from r²SCAN+rVV10's energies, in HSE06's gap of 1.3 eV, has (+1/0) unsettled at 0.29 eV; (0/−1) at 0.57 eV. That puts (0/−1) 0.69 eV below HSE06's conduction-band bottom. That study's energy at a charge of 0 isn't plain r²SCAN's, whose self-interaction tends to spread a carrier. The trapped hole's energy is taken from its orbital, as calculated in the same structure without that carrier.", "These further numbers aren't settled. By DD-RSH-CAM's own states, at +1, 0, −1, −2 and −3, (+1/0) lies 0.45 eV above the valence-band top, and (0/−1) lies 0.67 eV above the valence-band top.", "The remaining notes are on the crystal's structure and ground state.", "Learned potentials relaxed some other structures of this formula and put them higher, and DFT didn't calculate them, so one may still be lower."]}, "run_times": {"this_property": ["Our DFT code, r²SCAN DFPT permittivity and Born charges with their ground state (20 atoms, 36 k-points, 312-point k-mesh for the density and further k-points of its own for the field's response): 10 min on 16 vCPUs (AMD EPYC).", "Our DFT code, RPA@r²SCAN dielectric matrix at one q-point with its ground state (20 atoms, 2 k-points, 3,070 empty bands, 100 eV screening cutoff): 1.9 min on 16 vCPUs (AMD EPYC).", "Our DFT code, DD-RSH-CAM single point (20 atoms, 20 k-points): 2.5 min on 32 vCPUs (AMD EPYC).", "Our DFT code, DD-RSH-CAM's screened stand-in single point with band energies (20 atoms, 20 k-points, bands at 4 k-points): 4.2 min on 32 vCPUs (AMD EPYC).", "Our DFT code, r²SCAN single point, 2 runs (20 atoms): 26 s (60 k-points) and 32 s (16 k-points) on 4 vCPUs.", "Our DFT code, r²SCAN single point with band energies, 2 runs (20 atoms, 36 k-points): 34 s (bands at 26 k-points) and 93 s (bands at 73 k-points) on 4 vCPUs (Intel Xeon 6975P-C).", "Our DFT code, HSE06 single point with band energies (20 atoms, 20 k-points, bands at 4 k-points): 6.3 min on 32 vCPUs (Intel Xeon).", "Our DFT code, r²SCAN single point with band energies (20 atoms, 32 k-points, bands at 4 k-points): 49 s on 4 vCPUs (Intel Xeon Platinum 8488C).", "Our DFT code, r²SCAN DFPT Γ-point phonons, permittivity and Born charges with their ground state (20 atoms, 36 k-points, 312-point k-mesh for the density and further k-points of its own for the field's response): 23 s on one H100 GPU.", "pydefect, finite-size charge corrections, 40 runs: 2 to 9 s each on 4 vCPUs, summing to 1.9 min.", "Its runs, timed or not, include those on the perfect crystal, and the semilocal search for the defect's structures."]}}